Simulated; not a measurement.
{"formula": "Mg3Ag2Ga", "space_group": "P4/mmm", "property": "relaxed structure and formation energy", "method": {"name": "r²SCAN", "program": "dft", "known_error": "On alloys and other crystals with few anions or none in our tests, it missed measured formation enthalpies by 0.05 eV per atom and volumes by 1.5% on average. Its competing phases and elements may have used any of our builds. Put on one zero, their energies agreed within 0.13 meV per atom in nine of ten, but about one magnetic run in fifty ended in another state."}, "notes": ["A learned potential took the relaxation's first steps, and DFT finished it. No distortion of lower symmetry was looked for, except any that an order of spins or orbitals brings, so the crystal may be unstable against one.", "The hull is built from a list of measured and predicted phases of these elements, in the same method. Most of those were relaxed by a learned potential and then loosely by DFT, which in a few left the potential's cell as it was.", "In our tests the cohesive energies of 22 transition metals missed by 0.4 eV per atom on average, and a compound carries its elements' errors in proportion.", "The states at the Fermi level are averaged over about 0.1 eV.", "A label such as Mg1 counts that element's sites, in the structure's order.", "The formation energy is relative to hcp Mg, fcc Ag and α-Ga.", "Our list of phases has no other structure of this formula, so none was compared."], "structure": {"cell": {"a": 3.351, "c": 9.717}, "sites": [["Mg", "1a", 0, 0, 0], ["Mg", "2g", 0, 0, 0.3319], ["Ag", "2h", 0.5, 0.5, 0.1662], ["Ga", "1d", 0.5, 0.5, 0.5]], "relaxed_in": "r²SCAN", "before_relaxation": {"source": "a calculated one from the Alexandria database", "space_group": "P4/mmm", "cell": {"a": 3.368, "c": 9.891}, "sites": [["Mg", "1a", 0, 0, 0], ["Mg", "2g", 0, 0, 0.3323], ["Ag", "2h", 0.5, 0.5, 0.1659], ["Ga", "1d", 0.5, 0.5, 0.5]]}}, "values": {"formation_energy_eV_per_atom": -0.182, "energy_above_hull_meV_per_atom": 16, "cohesive_energy_eV_per_atom": 2.47, "band_gap_eV": 0.0, "states_at_fermi_level_per_eV_per_atom": 0.27, "unenhanced_sommerfeld_coefficient_mJ_per_K2_per_mol_of_atoms": 0.63, "density_g_per_cm3": 5.45, "volume_Å3_per_atom": 18.19, "magnetic_order": "none", "dimensions_of_bonding": 3, "is_polar": false, "nearest_neighbours_Å": {"Mg–Ag": 2.87, "Mg–Ga": 2.88}, "neighbours": {"Mg1": "8 Ag at 2.87 Å and 6 Mg (2 at 3.23 and 4 at 3.35 Å)", "Mg2": "4 Ag at 2.87 Å, 4 Ga at 2.88 Å and 6 Mg (1 at 3.23, 1 at 3.27 and 4 at 3.35 Å)", "Ag": "8 Mg at 2.87 Å, 5 Ag (1 at 3.23 and 4 at 3.35 Å) and 1 Ga at 3.24 Å", "Ga": "8 Mg at 2.88 Å and 2 Ag at 3.24 Å"}, "shortest_distances_of_other_pairs_Å": {"Ga–Ga": 3.35}, "lowest_mixture_of_other_formulas": [{"formula": "MgAg", "space_group": "Pm-3m", "share_of_atoms": 0.667, "formation_energy_eV_per_atom": -0.211, "structure_is_from": "the Materials Project"}, {"formula": "MgGa", "space_group": "Cmcm", "share_of_atoms": 0.333, "formation_energy_eV_per_atom": -0.173, "structure_is_by_analogy": true}], "energy_above_that_mixture_meV_per_atom": 16}, "notes_on_the_results": {"notes": ["The relaxed crystal is itself among the listed phases, one from Alexandria.", "No lower state came from starting with parallel spins."]}, "run_times": {"relaxation_and_ground_state": ["The learned potential PET-MAD, first guess at the structure, which DFT may not use (6 atoms): 12 s on 4 vCPUs (AMD EPYC).", "r²SCAN single point, 5 runs (6 atoms): from 6 s (288 k-points, light settings) to 11 s (864 k-points) on 4 vCPUs (AMD EPYC), summing to 43 s.", "r²SCAN relaxation (6 atoms, 384 k-points, 6 steps): 13 s on 4 vCPUs (AMD EPYC).", "r²SCAN relaxation (6 atoms, 864 k-points, 4 steps): 7 s on 16 vCPUs (AMD EPYC).", "r²SCAN single point with band energies (6 atoms, 392 k-points, bands at 205 k-points): 15 s on 4 vCPUs (AMD EPYC).", "Together these used 7.4 vCPU-minutes."]}}